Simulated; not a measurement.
{"material": "amorphous SiO₂/largely crystalline HfO₂ with an oxide layer of 50% Dy and 50% Pr", "family": "dipole layers between amorphous silica and largely crystalline hafnia", "design": {"dopant": "Pr", "codopant": "Dy", "share": 50}, "added_cations_1e14_per_cm2": {"Dy": 3.63, "Pr": 3.63}, "method": "Learned potentials made this structure. NEP89 quenched the two films, and PET-MAD relaxed them, and then, with every mass set to 25 u, melted the middle of the stack at 5000 K, held it at 3200 K for 4.5 ps, cooled it to 1400 K in 9 ps and then to 100 K, and relaxed it. r²SCAN in our DFT code at 500 eV (PAW, Γ point, dipole correction) then relaxed it for up to 12 steps, towards 0.12 eV/Å. Atoms tagged 0 stayed where the potentials put them, and those tagged 2 moved as one body. The undoped stacks' and crystalline oxides' values were calculated beforehand in our DFT code, with the same PAW files. A threshold shift is the vacuum step of a blank, which is the same stack with a layer of HfO₂, less this stack's. The learned potential is poor for open 4f shells, so it melted Y in place of Dy, and only the DFT relaxation tells the two apart. There Dy is trivalent, with its 4f electrons held in the core, so their levels are left out of the gap. The learned potential is poor for open 4f shells, so it melted La in place of Pr, and only the DFT relaxation tells the two apart. There Pr is trivalent, with its 4f electrons held in the core, so their levels are left out of the gap.", "check_against_measurements": "This method missed its check: for six elements, differences between mean shifts were 0.32 V off, where 0.25 was allowed and predicting no change gives 0.44. That supports a large change's direction, and not its size. The other quantities are unchecked. Measured with Dy alone, in other stacks: about −0.25 V from a 1 nm cap, of which an unknown share reached the interface (Van Elshocht et al., Journal of Vacuum Science and Technology B 27, 209, 2009). No measured shift was compared for Pr.", "limits": "There is no silicon channel, gate metal or fixed charge, and the layer was put at the interface by hand. The potentials have no explicit long-range electrostatics. PET-MAD's energies favour large dipoles more than r²SCAN's do, so it probably exaggerates differences between layers. The slab's free faces can set its gap. The melt's height is fixed by an assumed volume for each oxide, which the added thickness mostly repeats.", "note": "This is one small glass. Its step scatters from glass to glass by 0.6 to 1.2 V, depending on the layer, so only the mean of many is a prediction. A state's shares are as our DFT code divides it among the atoms, and another division would give other shares.", "caution": "Some of these results are doubtful; see the notes after them.", "zero_of_the_shifts": "The blank only adds HfO₂ to HfO₂, which should shift nothing, yet its vacuum step lies 0.26 ± 0.05 V from that of the stack with no layer, for an unknown cause. So the zero of these shifts is unsure by about that much, and those from the blank were mostly more negative than the measured ones.", "threshold_shift_of_all_cells_V": {"mean": -0.549, "standard_error": 0.068, "cells": 128, "mean_from_the_stack_with_no_layer": -0.284}, "r2SCAN": {"vacuum_step_hafnia_less_silica_eV": -1.816, "slab_gap_eV": 3.035, "highest_filled_state_shares": {"O": 0.93, "Si": 0.0, "Hf": 0.01, "Dy": 0.0, "Pr": 0.06}, "lowest_empty_state_shares": {"O": 0.39, "Si": 0.0, "Hf": 0.61, "Dy": 0.01, "Pr": 0.0}, "threshold_shift_V": -0.045, "largest_force_left_eV_per_angstrom": 0.145, "dopants": {"Dy": {"effective_coordination_number": 4.93, "oxygen_bond_angstrom": 2.225, "share_of_its_oxygens_on_Si": 0.32, "share_of_its_oxygens_on_Hf": 0.63}, "Pr": {"effective_coordination_number": 4.86, "oxygen_bond_angstrom": 2.378, "share_of_its_oxygens_on_Si": 0.44, "share_of_its_oxygens_on_Hf": 0.38}}, "Si_O_Si_bridges": 42, "oxygens_on_one_Si": 12, "O_O_bonds": 0}, "structure_from_the_learned_potentials": {"cell_angstrom": [10.5, 10.5, 29.0], "elements": "O O O O Si O Si O O O O O Si O O Si Si Si O Si Si O O O Si O Si O O Si O O O Si O O O O O Si Si O O Si O O O O O Si Si O O O O O O Si Si O Si O O O Si Si O O Si O O Si O Hf Hf O O O O O O O O O O O O Hf O O Hf Hf O O O Hf Hf O O Hf O Hf Hf O Hf Hf Hf Hf O O Hf O Hf O O O O O O O O O O Hf O O O O Hf Hf Hf Hf O O O O Hf O Hf O O Hf O O O O O Dy Pr O O Dy O O Pr Pr Dy O Dy O O Pr O O", "tags": "01001111001000010100011011110001001000001110110010001011111100011010110121211222221112211222122211121112112111222212111121112122211212222221211111111111111111111111", "positions_angstrom": [[7.958, 3.794, 7.545], [6.146, 8.342, 9.909], [5.118, 6.359, 5.245], [9.864, 5.05, 5.994], [2.921, 9.604, 9.463], [0.773, 2.792, 9.641], [3.332, 4.365, 10.996], [2.181, 4.437, 16.827], [9.252, 0.925, 7.697], [0.346, 1.408, 5.564], [4.735, 3.632, 11.491], [6.62, 9.999, 7.559], [1.799, 3.466, 8.508], [5.679, 4.941, 7.334], [5.818, 0.955, 5.386], [0.519, 8.196, 11.975], [1.825, 1.175, 6.241], [6.944, 7.246, 10.855], [1.164, 7.209, 6.452], [4.845, 2.131, 5.937], [5.746, 4.946, 5.701], [6.4, 3.673, 9.59], [8.33, 6.814, 10.165], [1.703, 10.051, 6.247], [0.899, 1.294, 10.349], [6.28, 5.8, 11.191], [8.169, 8.792, 13.248], [2.552, 4.094, 19.992], [5.318, 7.782, 7.575], [0.31, 5.913, 7.026], [3.46, 8.271, 5.9], [2.288, 3.997, 12.127], [8.858, 8.914, 8.726], [5.643, 9.071, 8.508], [3.108, 8.451, 10.547], [2.117, 8.838, 8.325], [7.311, 4.863, 5.236], [4.976, 3.59, 5.185], [1.847, 2.175, 7.529], [2.095, 8.552, 6.727], [9.477, 7.565, 9.316], [1.507, 9.413, 12.463], [7.558, 0.52, 9.948], [9.296, 1.217, 6.067], [7.849, 10.377, 13.004], [3.072, 3.901, 9.432], [4.357, 10.012, 8.826], [9.771, 6.56, 8.051], [7.146, 7.975, 12.288], [6.4, 3.652, 8.018], [5.002, 7.804, 5.975], [8.697, 2.614, 5.491], [0.14, 7.988, 10.398], [8.28, 0.032, 5.518], [10.147, 0.351, 9.999], [0.904, 1.586, 11.92], [3.639, 5.96, 10.988], [8.83, 0.071, 9.062], [6.25, 4.187, 11.112], [1.559, 6.94, 12.24], [6.719, 10.214, 5.922], [3.318, 1.574, 5.663], [5.481, 2.404, 7.447], [7.236, 3.257, 11.957], [3.014, 9.48, 13.201], [8.514, 4.124, 6.049], [2.261, 0.491, 9.924], [6.064, 8.851, 5.297], [3.667, 5.135, 16.473], [9.689, 8.302, 12.884], [1.253, 4.799, 7.758], [3.072, 7.286, 11.663], [6.261, 2.416, 21.991], [7.902, 9.674, 19.846], [7.726, 2.413, 23.384], [4.887, 0.912, 20.177], [10.374, 7.688, 20.17], [1.008, 5.916, 21.995], [1.008, 9.42, 21.991], [1.011, 2.419, 22.001], [8.984, 9.429, 21.794], [3.772, 7.67, 23.75], [7.666, 1.307, 19.508], [9.183, 9.352, 18.417], [4.726, 7.564, 20.101], [6.578, 4.161, 23.813], [3.735, 9.43, 21.795], [1.12, 4.633, 18.563], [10.02, 5.166, 12.653], [3.77, 4.168, 23.761], [5.148, 7.664, 22.285], [7.731, 5.913, 23.383], [3.897, 8.681, 17.771], [1.333, 7.668, 23.803], [8.986, 2.417, 21.802], [5.142, 0.666, 22.283], [3.02, 2.121, 19.705], [1.203, 2.392, 18.761], [7.872, 4.02, 19.376], [10.392, 0.669, 22.286], [6.17, 9.52, 18.928], [4.214, 9.55, 19.559], [0.595, 9.41, 19.379], [6.584, 7.664, 23.809], [3.756, 5.689, 19.718], [2.498, 8.264, 16.301], [7.731, 9.417, 23.38], [9.434, 2.453, 19.54], [10.159, 0.551, 20.165], [0.737, 2.899, 14.346], [2.48, 5.916, 23.38], [6.258, 9.415, 21.995], [2.479, 2.417, 23.389], [9.018, 4.168, 23.757], [0.745, 7.508, 15.588], [1.326, 0.666, 23.812], [2.779, 9.48, 14.802], [9.09, 4.651, 15.282], [5.939, 0.544, 16.623], [2.103, 6.353, 18.875], [9.018, 0.665, 23.759], [7.578, 6.174, 17.712], [5.175, 4.116, 20.159], [6.174, 2.687, 19.042], [6.575, 0.666, 23.809], [5.99, 1.76, 14.222], [3.768, 0.669, 23.757], [1.33, 4.17, 23.815], [10.396, 7.669, 22.282], [8.3, 4.407, 16.991], [8.763, 6.014, 19.612], [10.394, 4.165, 22.289], [7.574, 7.613, 19.89], [8.985, 5.919, 21.798], [9.022, 7.67, 23.751], [3.738, 5.914, 21.797], [2.479, 9.42, 23.379], [3.735, 2.421, 21.803], [5.143, 4.162, 22.289], [9.565, 2.9, 17.589], [6.259, 5.912, 21.998], [4.935, 2.133, 15.951], [10.26, 4.251, 20.189], [4.511, 4.138, 15.577], [3.303, 6.526, 15.716], [4.241, 2.391, 18.164], [9.616, 0.293, 15.803], [2.54, 2.18, 13.29], [6.198, 1.016, 11.843], [7.944, 8.642, 14.858], [3.071, 1.685, 15.4], [9.673, 8.707, 16.339], [3.816, 8.056, 12.884], [2.405, 0.029, 19.611], [9.624, 3.187, 12.492], [0.892, 1.707, 16.339], [7.478, 0.462, 15.233], [6.652, 3.161, 17.131], [5.973, 7.475, 18.113], [1.128, 9.336, 17.474], [4.552, 5.636, 17.818], [0.694, 5.412, 14.484], [3.785, 0.292, 12.663], [9.95, 5.641, 18.008]]}, "structure_after_r2SCAN": {"cell_angstrom": [10.5, 10.5, 29.0], "elements": "O O O O Si O Si O O O O O Si O O Si Si Si O Si Si O O O Si O Si O O Si O O O Si O O O O O Si Si O O Si O O O O O Si Si O O O O O O Si Si O Si O O O Si Si O O Si O O Si O Hf Hf O O O O O O O O O O O O Hf O O Hf Hf O O O Hf Hf O O Hf O Hf Hf O Hf Hf Hf Hf O O Hf O Hf O O O O O O O O O O Hf O O O O Hf Hf Hf Hf O O O O Hf O Hf O O Hf O O O O O Dy Pr O O Dy O O Pr Pr Dy O Dy O O Pr O O", "tags": "01001111001000010100011011110001001000001110110010001011111100011010110121211222221112211222122211121112112111222212111121112122211212222221211111111111111111111111", "positions_angstrom": [[7.958, 3.794, 7.545], [6.126, 8.317, 9.914], [5.118, 6.359, 5.245], [9.864, 5.05, 5.994], [2.903, 9.649, 9.441], [0.757, 2.801, 9.602], [3.399, 4.386, 10.964], [2.484, 4.351, 16.498], [9.252, 0.925, 7.697], [0.346, 1.408, 5.564], [4.763, 3.599, 11.459], [6.62, 9.999, 7.559], [1.799, 3.466, 8.508], [5.679, 4.941, 7.334], [5.818, 0.955, 5.386], [0.557, 8.183, 11.954], [1.825, 1.175, 6.241], [6.939, 7.207, 10.833], [1.164, 7.209, 6.452], [4.845, 2.131, 5.937], [5.746, 4.946, 5.701], [6.417, 3.673, 9.581], [8.315, 6.796, 10.127], [1.703, 10.051, 6.247], [0.842, 1.332, 10.332], [6.304, 5.754, 11.211], [8.212, 8.73, 13.21], [2.809, 3.948, 19.664], [5.318, 7.782, 7.575], [0.31, 5.913, 7.026], [3.46, 8.271, 5.9], [2.436, 4.114, 12.202], [8.858, 8.914, 8.726], [5.643, 9.071, 8.508], [3.096, 8.481, 10.51], [2.117, 8.838, 8.325], [7.311, 4.863, 5.236], [4.976, 3.59, 5.185], [1.847, 2.175, 7.529], [2.095, 8.552, 6.727], [9.468, 7.56, 9.309], [1.55, 9.398, 12.442], [7.53, 0.482, 9.905], [9.296, 1.217, 6.067], [7.969, 10.312, 12.96], [3.076, 3.863, 9.443], [4.357, 10.012, 8.826], [9.771, 6.56, 8.051], [7.18, 7.928, 12.266], [6.4, 3.652, 8.018], [5.002, 7.804, 5.975], [8.697, 2.614, 5.491], [0.121, 7.993, 10.4], [8.28, 0.032, 5.518], [10.122, 0.349, 9.998], [0.837, 1.633, 11.903], [3.697, 5.976, 10.847], [8.822, 0.062, 9.047], [6.287, 4.141, 11.108], [1.618, 6.923, 12.158], [6.719, 10.214, 5.922], [3.318, 1.574, 5.663], [5.481, 2.404, 7.447], [7.238, 3.165, 11.932], [3.109, 9.447, 13.077], [8.514, 4.124, 6.049], [2.223, 0.521, 9.919], [6.064, 8.851, 5.297], [3.957, 5.02, 16.103], [9.758, 8.215, 12.933], [1.253, 4.799, 7.758], [3.125, 7.276, 11.557], [6.531, 2.228, 21.621], [8.172, 9.448, 19.501], [7.996, 2.226, 23.014], [5.149, 0.756, 19.788], [10.649, 7.498, 19.801], [1.278, 5.729, 21.624], [1.278, 9.233, 21.621], [1.281, 2.232, 21.63], [9.254, 9.242, 21.423], [4.042, 7.482, 23.38], [7.933, 1.068, 19.195], [9.439, 9.16, 18.048], [5.008, 7.377, 19.736], [6.848, 3.974, 23.443], [4.005, 9.243, 21.424], [1.426, 4.511, 18.214], [10.162, 4.878, 12.374], [4.04, 3.98, 23.39], [5.418, 7.477, 21.914], [8.001, 5.725, 23.012], [4.169, 8.477, 17.426], [1.603, 7.481, 23.433], [9.256, 2.229, 21.431], [5.412, 0.479, 21.913], [3.243, 1.962, 19.382], [1.428, 2.267, 18.397], [8.127, 3.762, 19.05], [10.662, 0.482, 21.916], [6.447, 9.306, 18.591], [4.495, 9.368, 19.173], [0.856, 9.22, 19.032], [6.853, 7.476, 23.439], [4.06, 5.506, 19.352], [2.725, 8.04, 16.024], [8.001, 9.23, 23.01], [9.684, 2.258, 19.178], [10.45, 0.368, 19.802], [0.954, 2.81, 14.318], [2.75, 5.729, 23.01], [6.528, 9.228, 21.624], [2.749, 2.23, 23.018], [9.288, 3.98, 23.387], [0.998, 7.24, 15.326], [1.596, 0.479, 23.442], [2.923, 9.435, 14.678], [9.148, 4.24, 14.872], [6.116, 0.565, 16.654], [2.402, 6.23, 18.526], [9.287, 0.478, 23.388], [7.831, 5.91, 17.41], [5.443, 3.91, 19.796], [6.409, 2.407, 18.697], [6.845, 0.479, 23.439], [6.242, 1.574, 14.128], [4.038, 0.482, 23.386], [1.6, 3.983, 23.445], [10.665, 7.482, 21.911], [8.531, 4.133, 16.657], [8.995, 5.761, 19.235], [10.664, 3.978, 21.919], [7.849, 7.393, 19.525], [9.255, 5.731, 21.427], [9.292, 7.483, 23.38], [4.008, 5.726, 21.427], [2.749, 9.233, 23.008], [4.005, 2.234, 21.432], [5.412, 3.975, 21.918], [9.672, 2.506, 17.2], [6.529, 5.724, 21.628], [5.086, 2.038, 15.734], [10.519, 4.082, 19.821], [4.775, 4.001, 15.206], [3.626, 6.398, 15.323], [4.398, 2.314, 17.848], [9.886, 0.082, 15.412], [2.609, 2.135, 13.102], [6.257, 0.937, 11.824], [7.952, 8.556, 14.824], [3.276, 1.55, 15.123], [9.936, 8.53, 15.967], [3.897, 8.014, 12.775], [2.672, -0.142, 19.232], [9.44, 2.97, 12.851], [1.145, 1.397, 16.127], [7.67, 0.351, 15.25], [6.836, 3.035, 16.828], [6.271, 7.293, 17.729], [1.364, 9.186, 17.13], [4.84, 5.497, 17.449], [1.007, 5.214, 14.051], [3.881, 0.238, 12.49], [10.188, 5.337, 17.612]]}, "notes_on_the_results": {"known_limit": "Where our DFT code holds a lanthanide's 4f shell in the core, it uses pslibrary's PAW files with an added f projector. That projector was set by agreement with VASP, so a repeat in VASP isn't wholly independent. "}, "run_times": ["melt and quench of 2 cells with the learned potential PET-MAD, 64 runs (164 atoms): 3,172 to 6,674 s each on 4 vCPUs (AMD EPYC, Intel Xeon).", "r²SCAN relaxation in our DFT code, 128 runs (164 atoms): 151 to 1,107 s each on 16 vCPUs (AMD EPYC, Intel Xeon).", "HSE06 single point in our DFT code, 4 runs (164 atoms): 592 to 872 s each on 16 vCPUs (AMD EPYC, Intel Xeon)."]}